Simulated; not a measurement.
{"formula": "VW3Se8", "space_group": "P-6m2", "property": "band gap", "method": {"name": "HSE06, without phonons or spin–orbit coupling", "program": "dft", "known_error": "In our tests on 44 magnetic insulators of 3d metals, HSE06 missed the measured gap, mostly an edge of absorption, by 0.7 eV on average, and was usually too wide."}, "notes": ["The least direct gap is taken within one spin.", "HSE06 can open a false gap in a magnetic chalcogenide, pnictide or intermetallic compound of V, Cr, Fe, Co or Ni that is really a metal, or make a real gap far too wide: in one of our tests three times the measured one.", "HSE06 with spin–orbit coupling isn't set up here for magnets.", "Spin–orbit coupling, which is left out, may change this gap.", "The remaining notes are on the crystal's structure and ground state.", "r²SCAN+rVV10 can give a metal moments that are too large, or that the real one lacks, and can choose the wrong order."], "caution": "The crystal's structure or ground state is in some doubt; see the notes after the results.", "structure": {"cell": {"a": 3.31, "c": 26.272}, "sites": [["V", "1a", 0, 0, 0], ["W", "1d", "1/3", "2/3", 0.5], ["W", "2h", "1/3", "2/3", 0.2466], ["Se", "2g", 0, 0, 0.4368], ["Se", "2h", "1/3", "2/3", 0.0604], ["Se", "2i", "2/3", "1/3", 0.1833], ["Se", "2i", "2/3", "1/3", 0.3098]], "relaxed_in": "r²SCAN+rVV10", "starting_structure": "a calculated one, made by putting other elements into a structure from the Materials Project or the Crystallography Open Database and relaxing it with the learned potential PET-OMat"}, "values": {"band_gap_eV": 0.16, "gap_type": "indirect", "valence_top_at": "A", "conduction_bottom_at": "K", "least_direct_gap_eV": 0.41, "least_direct_gap_at": "K", "band_gap_with_spin_orbit_eV": null}, "ground_state": {"method": "r²SCAN+rVV10", "program": "dft", "energy_above_hull_meV_per_atom": 6, "band_gap_eV": 0.0, "band_gap_with_spin_orbit_eV": 0.0, "magnetic_order": "ferromagnetic", "kind_of_order_is_decided_in_this_method": false}, "notes_on_the_results": {"notes": ["Both edges belong to the majority spin.", "The remaining notes are on the crystal's structure and ground state.", "The magnetic order is undecided, since the lowest states are too close to rank with confidence.", "The V ions lie on a symmetry axis and, by a rough count from the net moment, may have their d level partly filled, and no run started from a Jahn–Teller distortion that alternates from ion to ion. So r²SCAN+rVV10 could have missed a gap that needs such a distortion, or an order of the orbitals or charges.", "The ground state's bands, in r²SCAN+rVV10, touch or overlap only slightly, and that functional can close a real gap."]}, "run_times": {"this_property": ["HSE06 single point with band energies, 2 runs (12 atoms, 64 k-points, spin-polarised): 99 s (bands at 5 k-points) and 2.1 min (bands at 3 k-points) on 16 vCPUs (AMD EPYC).", "PBEsol+U single point (12 atoms, 25 k-points, spin-polarised): 24 s on 4 vCPUs (AMD EPYC).", "PBEsol+U search for the lowest filling of the orbitals (12 atoms, 25 k-points, spin-polarised, light settings): 3.6 min on 4 vCPUs (AMD EPYC).", "PBEsol+U single point (12 atoms, 25 k-points, spin-polarised): 16 s on 4 vCPUs (AMD EPYC).", "HSE06 single point with band energies (12 atoms, 64 k-points, bands at 5 k-points, spin-polarised): 11 min on 16 vCPUs (AMD EPYC).", "Together these used 4.2 vCPU-hours."]}}